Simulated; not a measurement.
{"defect": "one of the stack's own As–As bonds", "passivant": "O", "place": "1.2 Å into the In₀.₅Ga₀.₅As from interface 1, the upper As-terminated (001) face of In₀.₅Ga₀.₅As under Al₂O₃", "stack": "Al₂O₃ on As-terminated In₀.₅Ga₀.₅As(001)", "series": ["the passivants of one bond (at As100–As103, one of the stack's own As–As bonds) in a stack of Al₂O₃ on As-terminated In₀.₅Ga₀.₅As(001), by the passivant"], "model": "The clean cell has 247 atoms and is 11.8 × 11.7 Å in the plane. It repeats 20 Å of In₀.₅Ga₀.₅As and 12 Å of amorphous Al₂O₃, with no vacuum. The cell is a periodic stack of 20 Å of In₀.₅Ga₀.₅As(001), at its own r²SCAN lattice in the plane, and 12 Å of amorphous Al₂O₃, of about 3.2 g/cm³. The alloy is ordered, with In and Ga in alternate planes that are normal to the interface. The channel's two faces have 13 As–Al and 4 As–H bonds, and 4 As–As between their own atoms. The film has just enough oxygen to close every shell. The learned potentials NEP89 and PET-MAD melted the film and cooled it over about 110 ps, with restraints that kept the faces' chosen bonds, the layers and a small dipole, and kept it from crystallising. It was chosen from several such quenches for a clean gap and a weak field in the channel, in r²SCAN. r²SCAN made and undid 12 defects in it, to let it settle, and relaxed its atoms and its period. A real interface has many local structures, and this is only one model. Its faces' As was allowed to bond to the film's metal but not to O, which sets a large dipole. Seven As atoms there are threefold. In HSE06 the film's bands, and probably its defects' levels with them, lie 1.7 eV lower against the channel than on a cation-terminated (001) face, and the barrier for electrons is 1.1 eV in place of 2.8. Measured barriers are nearer the latter.", "method": "Plane-wave PAW DFT in our DFT code, with waves that fade out about a cutoff of 510 eV and end at 561, the one k-point (¼, ¼, ¼) and 0.01 eV of Gaussian smearing. The meta-GGA r²SCAN and the screened hybrid HSE06 each relaxed all the atoms, at a fixed lattice. The learned potential PET-MAD, which knows no charge, relaxed 44 starts of the bare defect and 80 with the passivant, and proposed their forms. Rough neutral single points, and then the relaxed states' orbitals, suggested which charges could be stable with the Fermi level between about -1.6 and 1.4 eV on HSE06's scale below. No charge past ±4 was tried, nor past ±2 in a cell that differs from the clean one only by an O atom or an added H. r²SCAN relaxed the likeliest forms, and any that were built by rule, with the charge +2, +1 or 0 when bare and +2, +1, 0, −1 or −2 with the passivant. In each charge that the bare defect or the passivated one held, it also relaxed any new form among the lowest two that another learned potential found from those forms and 32 or more distortions. For the bare and the passivated defect that search had two rounds, whose starts and forms are counted together, repeats included. The second had more and other distortions, and handed up to twice as many forms to r²SCAN. HSE06 relaxed the lowest of them, and further starts. Each charge's lowest state was then solved again with a free spin and a search for lower electronic states. A charge counts only if it stays at the defect, and its periodic images are removed by this study's own solution of Komsa and Pasquarello's model for layered dielectrics. The single points are only of the charges that HSE06 holds. So small a cell can't show a shallow level. A layer's band edges are calculated apart, in the same functional on a k-mesh, and lined up by the potential at its inner atoms. They are the bulk material's, and lack a thin layer's confinement, though a monolayer's are those of the lone sheet. A crystal's have r²SCAN's shift from spin–orbit coupling, which nothing else has, and a glass's lie in the tails of its bands. No energy has vibrations or temperature.", "known_errors": "Against 10 measured activation energies of H₂'s reaction with dangling bonds and of the H's loss, with zero-point terms, HSE06 was 0.35 eV off on average (16% of their size). That missed our marks, but beat predicting no change between like cases. The others' mean misses were: HISS 0.36 eV (17%), r²SCAN 0.39 eV (18%). At the Si and Ge of a channel, its barriers counted from H₂ in the gas were on average 0.33 eV too low (21%), and its energies to free an H atom 0.48 eV too high (18%). Some of the measured barriers count from H₂ dissolved in the oxide, which could move that first error by 0.1 eV (6%) either way. Those are all in Si, SiGe, SiC or SiO₂, and no other material's, passivant's or step's energy was checked. r²SCAN's anharmonic X–H stretches were on average 2.6% from 12 measured ones, some of them on free surfaces. That failed our check, as it did no better between like cases than predicting no change. Against 10 measured levels of dangling bonds at Si and SiC under SiO₂, HSE06 was 0.58 eV off on average (28% of the gap). That failed our check, as it did no better between like cases than predicting no change. On Si its +1/0 levels were on average 0.31 eV too low (28%), and its 0/−1 levels 0.13 eV too high (12%). On SiC those of a C adatom over a second-layer C, which may not be the measured centre, were 2.01 eV too high (62%). Against 46 measured levels of main-group defects in bulk crystals, placed in the middle of such stacks' channels, HSE06 gave a value for 43, and was 0.13 eV off on average (7% of the gap). That missed our marks, but beat predicting no change between like cases. Against 24 measured levels of transition metals placed likewise, HSE06 was 0.18 eV off on average (13% of the gap). That passed our check. Against 9 measured levels in insulators, which are less surely assigned, HSE06 gave a value for 7, and was 0.54 eV off on average (8% of the insulator's calculated gap), mostly too low. That missed our marks, but beat predicting no change between like cases. Against 36 measured valence offsets at insulators, HSE06 was 0.73 eV off on average (36% of their size), mostly too low. That missed our marks, but beat predicting no change between like cases. HSE06's isotropic hyperfine couplings were a median of 22% from 9 measured ones. That missed our marks, but beat predicting no change between like cases. This stack's HSE06 barrier for holes from In₀.₅Ga₀.₅As into amorphous Al₂O₃, as a mean over its interfaces, is 1.17 eV (44%) over one laboratory's measurement. This stack's HSE06 barrier for electrons from the valence edge of In₀.₅Ga₀.₅As into amorphous Al₂O₃, as a mean over its interfaces, is 1.76 eV (52%) under the median of 2 laboratories' measurements. A 4×4 k-mesh moved r²SCAN's formation energies of seven defects by up to 0.03 eV (about 1%) in a stack on Si that is 12 Å wide, and a Si vacancy's by 0.18 eV (about 5%) in one of 11 Å. The search for forms had one round unless the method says two, and it can miss a lower one, above all in a glass. After one round, a harder search put some charge over 0.1 eV lower in r²SCAN in 18 of 70 random defects, by 0.55 eV on average (19% of those formation energies) and up to 1.3. After two, a third round did so in 8 of 50 others, by 0.47 eV on average (23% of those formation energies) and up to 1.0. A state with fewer than two unpaired electrons had our DFT code's light search for lower electronic states, and its standard one lowered none of 180 such states. In 139 defects, VASP's r²SCAN levels on the same structures differed by 0.02 eV on average (0.8% of the first layer's HSE06 gap). In 73 cases drawn at random, a wider search from another seed found a passivated form over 0.1 eV lower in r²SCAN for 21, by up to 3.44 eV (74% of its binding energy). In 69 cases, VASP's r²SCAN binding energy on the same structures differed by 0.03 eV on average (0.5%).", "notes": ["In HSE06's charge −1 the passivant has left the defect's own atoms, and bonds to In95 and Al171.", "In HSE06's charge −2 the passivant has left the defect's own atoms, and bonds to In95, Al171 and Al180.", "Where a charge has rebonded, that goes into its binding and reaction energies too.", "At a level outside the gap of In₀.₅Ga₀.₅As, one of the two charges would in time give its carrier to those bands. It stays at the defect here, since this thin cell's gap is wider or its own atoms hold it.", "With the passivant: In HSE06's charge −2 every held start rebonded, so that the defect left the site at which it was made, or spread into the glass. A level to a charge that stayed includes that rearrangement, which needn't be undone when the carrier returns.", "With the passivant: In r²SCAN charge −1 lies 1.04 eV lower, by its relaxation alone, once the defect has moved to a site nearby, which isn't counted here.", "With the passivant: In HSE06 these atoms have left their sites in the clean stack, by up to 1.6 Å: in charge 0 and −1, As103. The energies and levels of such a charge include that rearrangement.", "With the passivant: In charge 0 the atoms ended in different forms in HSE06 and r²SCAN, so part of their difference is one of structure."], "conventions": "Edges, levels and orbitals count from each functional's own valence edge of In₀.₅Ga₀.₅As, where that layer comes nearest to the bare defect. A built-in field makes that edge vary with depth, which moves any energy that changes the charge. A binding energy is what it takes to remove the passivant, and a reaction energy is negative where passivation gives energy off. An energy at an edge or at mid-gap has the Fermi level there in In₀.₅Ga₀.₅As, and each defect in its lowest held charge. Atoms keep their numbers in the clean stack, added ones follow those, and z runs across the layers. Each near atom is at its periodic image nearest the defect, so a bond may cross the cell's edge. An IAO charge is an atom's charge in our DFT code's intrinsic atomic orbitals.", "band_edges_eV": {"HSE06": {"In₀.₅Ga₀.₅As": {"valence": 0.0, "conduction": 0.52}, "amorphous Al₂O₃": {"valence": -4.07, "conduction": 1.37}}, "HISS": {"In₀.₅Ga₀.₅As": {"valence": 0.0, "conduction": 0.84}, "amorphous Al₂O₃": {"valence": -4.67, "conduction": 1.84}}, "TASK": {"In₀.₅Ga₀.₅As": {"valence": 0.0, "conduction": 0.83}, "amorphous Al₂O₃": {"valence": -3.77, "conduction": 2.35}}, "r²SCAN": {"In₀.₅Ga₀.₅As": {"valence": 0.0, "conduction": 0.19}, "amorphous Al₂O₃": {"valence": -3.41, "conduction": 0.96}}, "G₀W₀ from HSE06, in the bulk crystal, on HSE06's scale, with no like correction to the defect's levels": {"known_error": "G₀W₀'s edges aren't shown to be better than the hybrids'. It has no vertex terms or vibrations, its gap of Si is 1.41 eV, or 26% over the 1.12 measured at room temperature, and a start from r²SCAN made seven crystals' gaps 6 to 15% narrower.", "In₀.₅Ga₀.₅As": {"valence": -0.53, "conduction": 0.14}}}, "binding_energy_eV": {"against a free O atom": {"with both in charge +2": {"HSE06": 5.03, "HISS": 4.99}, "with both in charge +1": {"HSE06": 5.13, "HISS": 5.13, "r²SCAN": 5.39}, "with both in charge 0": {"HSE06": 4.95, "HISS": 5.01, "r²SCAN": 5.19}, "at the valence edge": {"HSE06": 4.95, "HISS": 5.13, "r²SCAN": 5.38}, "at mid-gap": {"HSE06": 5.11, "HISS": 5.13, "r²SCAN": 5.57}, "at the conduction edge": {"HSE06": 5.63, "HISS": 5.97, "r²SCAN": 5.77}}}, "reaction_energy_at_mid-gap_eV": {"exchanging atoms with O₂ molecules": {"HSE06": -2.4, "HISS": -2.6, "r²SCAN": -2.75}, "from H₂O, giving off H₂": {"HSE06": 0.22, "HISS": 0.16, "r²SCAN": -0.26}}, "effect on the gap of In₀.₅Ga₀.₅As": {"bare, it is neutral across the gap; with the passivant, it has a deep level in the gap, with a charge that has rebonded": ["HSE06"], "bare, it has a deep level in the gap; with the passivant, it has a deep level in the gap, with a charge that has rebonded": ["HISS"], "bare, it is neutral across the gap; with the passivant, it has the charge −2 across the gap, as a fixed charge or an ionised acceptor": ["TASK", "r²SCAN"]}, "lowest_held_charges_as_the_Fermi_level_rises_through_that_gap": {"bare": {"HSE06": ["0"], "HISS": ["+1", "0"], "TASK": ["0"], "r²SCAN": ["0"]}, "passivated": {"HSE06": ["+1", "0", "−2"], "HISS": ["+1", "0", "−2"], "TASK": ["−2"], "r²SCAN": ["−2"]}}, "charge_transition_levels_eV": {"bare": {"+2/+1": {"HSE06": -0.19, "HISS": -0.19, "TASK": -0.32}, "+1/0": {"HSE06": -0.18, "HISS": 0.07, "TASK": -0.2, "r²SCAN": -0.34}}, "passivated": {"+2/+1": {"HSE06": -0.29, "HISS": -0.33, "TASK": -0.37, "r²SCAN": -0.48}, "+1/0": {"HSE06": 0.0, "HISS": 0.19, "TASK": -0.1, "r²SCAN": -0.15}, "0/−1, which are never the lowest together in HSE06": {"HSE06": 1.31, "HISS": 1.56, "TASK": 0.89, "r²SCAN": 0.93}, "0/−2": {"HSE06": 0.18, "HISS": 0.36, "TASK": 0.0, "r²SCAN": -0.09}, "−1/−2, which are never the lowest together in HSE06": {"HSE06": -0.95, "HISS": -0.84, "TASK": -0.89, "r²SCAN": -1.12}}}, "agreement_of_the_functionals": {"spread_of_the_binding_energy_at_mid-gap": "0.46 eV, or 9% of HSE06's binding energy", "all_give_the_reaction_with_the_elements_one_sign": true}, "bare_at_mid-gap_in_HSE06": [{"charge": "0", "net_spin_moment_mu_B": 0, "atoms": [{"atom": "As100", "bonds_angstrom": {"As103": 2.523, "Ga92": 2.531, "In93": 2.626}, "bond_angles_degrees": [96.9, 97.4, 105.5], "iao_charge": -0.14, "iao_charge_in_the_clean_stack": -0.14}, {"atom": "As103", "bonds_angstrom": {"Al171": 2.424, "As100": 2.523, "Ga96": 2.638, "In95": 2.66}, "bond_angles_degrees": [90.1, 107.3, 110.3, 111.0, 115.7, 119.7], "iao_charge": -0.18, "iao_charge_in_the_clean_stack": -0.18}], "distances_across_the_defect_angstrom": {"As100–As103": 2.52}, "largest_move_of_a_host_atom_angstrom": {"within 5 Å": 0.0, "beyond": 0.01}, "included_correction_for_periodic_images_eV": 0.0}], "passivated_in_HSE06": [{"charge": "+2", "net_spin_moment_mu_B": 0, "atoms": [{"atom": "O248", "bonds_angstrom": {"As103": 1.738, "Al171": 1.75}, "bond_angles_degrees": [133.3], "iao_charge": -0.85}, {"atom": "As100", "bonds_angstrom": {"Ga92": 2.467, "As97": 2.478, "In93": 2.613}, "bond_angles_degrees": [95.1, 96.0, 98.4], "iao_charge": -0.09, "iao_charge_in_the_clean_stack": -0.14}, {"atom": "As103", "bonds_angstrom": {"O248": 1.738, "Ga96": 2.395, "As87": 2.558, "In95": 2.951}, "bond_angles_degrees": [82.2, 95.9, 106.4, 112.7, 123.0, 135.3], "iao_charge": 0.56, "iao_charge_in_the_clean_stack": -0.18}, {"atom": "As87", "bonds_angstrom": {"As103": 2.558, "In93": 2.638, "In79": 2.642, "Ga78": 2.71}, "bond_angles_degrees": [88.9, 100.2, 106.6, 107.4, 108.5, 140.9], "iao_charge": -0.16, "iao_charge_in_the_clean_stack": -0.17}, {"atom": "Ga96", "bonds_angstrom": {"As103": 2.395, "As88": 2.398, "As104": 2.404}, "bond_angles_degrees": [103.8, 123.5, 131.4], "iao_charge": 0.12, "iao_charge_in_the_clean_stack": 0.07}, {"atom": "Al171", "bonds_angstrom": {"O248": 1.75, "O145": 1.794, "O151": 1.899, "O246": 1.945, "O191": 2.009}, "iao_charge": 1.32, "iao_charge_in_the_clean_stack": 1.11}, {"atom": "Al184", "bonds_angstrom": {"O215": 1.719, "O187": 1.747, "O172": 1.775, "O221": 1.813}, "bond_angles_degrees": [90.4, 91.5, 96.5, 112.3, 126.1, 132.6], "iao_charge": 1.38, "iao_charge_in_the_clean_stack": 1.35}, {"atom": "O214", "bonds_angstrom": {"Al179": 1.794, "Al135": 1.849, "Al113": 1.866}, "bond_angles_degrees": [102.2, 116.8, 127.7], "iao_charge": -0.89, "iao_charge_in_the_clean_stack": -0.86}], "distances_across_the_defect_angstrom": {"As100–As103": 4.53}, "new_bonds_angstrom": {"As87–As103": 2.56, "As97–As100": 2.48, "As103–O248": 1.74, "Al171–O248": 1.75}, "broken_bonds_angstrom": {"As87–Ga96": 3.26, "As100–As103": 4.53, "As103–Al171": 3.2, "Al184–O214": 2.72}, "largest_move_of_a_host_atom_angstrom": {"within 5 Å": 1.27, "beyond": 0.3}, "included_correction_for_periodic_images_eV": 0.12}, {"charge": "+1", "net_spin_moment_mu_B": 1, "atoms": [{"atom": "O248", "bonds_angstrom": {"Al171": 1.74, "As103": 1.748}, "bond_angles_degrees": [116.2], "iao_charge": -0.85}, {"atom": "As100", "bonds_angstrom": {"Ga92": 2.466, "As97": 2.49, "In93": 2.647}, "bond_angles_degrees": [96.9, 97.8, 97.9], "iao_charge": -0.1, "iao_charge_in_the_clean_stack": -0.14}, {"atom": "As103", "bonds_angstrom": {"O248": 1.748, "Ga96": 2.485, "In95": 2.641}, "bond_angles_degrees": [103.0, 105.2, 137.6], "iao_charge": 0.5, "iao_charge_in_the_clean_stack": -0.18}, {"atom": "Al171", "bonds_angstrom": {"O248": 1.74, "O145": 1.791, "O151": 1.891, "O246": 1.951, "O191": 1.992}, "iao_charge": 1.31, "iao_charge_in_the_clean_stack": 1.11}, {"atom": "Al184", "bonds_angstrom": {"O215": 1.724, "O187": 1.749, "O172": 1.777, "O221": 1.833}, "bond_angles_degrees": [89.8, 90.4, 96.0, 110.0, 127.3, 133.4], "iao_charge": 1.37, "iao_charge_in_the_clean_stack": 1.35}, {"atom": "O214", "bonds_angstrom": {"Al179": 1.805, "Al135": 1.859, "Al113": 1.875}, "bond_angles_degrees": [100.0, 116.2, 126.4], "iao_charge": -0.89, "iao_charge_in_the_clean_stack": -0.86}], "distances_across_the_defect_angstrom": {"As100–As103": 4.93}, "new_bonds_angstrom": {"As97–As100": 2.49, "As103–O248": 1.75, "Al171–O248": 1.74}, "broken_bonds_angstrom": {"As100–As103": 4.93, "As103–Al171": 2.96, "Al184–O214": 2.63}, "largest_move_of_a_host_atom_angstrom": {"within 5 Å": 1.23, "beyond": 0.28}, "hirshfeld_spins": {"As103": 0.57, "O248": 0.09}, "hyperfine_couplings_MHz": [{"atom": "As103", "isotope": "As-75", "isotropic": 36.7, "principal_values": [-190.5, -174.7, 475.4]}, {"atom": "As102", "isotope": "As-75", "isotropic": 92.5, "principal_values": [82.8, 84.8, 109.9]}, {"atom": "As87", "isotope": "As-75", "isotropic": 58.0, "principal_values": [42.9, 45.0, 86.1]}, {"atom": "As84", "isotope": "As-75", "isotropic": 30.6, "principal_values": [18.3, 19.2, 54.3]}], "localised_orbitals": [{"eV": 0.7, "spin": "down", "filling": 0.0, "share_on_the_near_atoms": 0.75, "largest_shares": {"As103": 0.47, "O248": 0.07}}], "included_correction_for_periodic_images_eV": 0.03}, {"charge": "0", "net_spin_moment_mu_B": 0, "atoms": [{"atom": "O248", "bonds_angstrom": {"Al171": 1.703, "As103": 1.83}, "bond_angles_degrees": [108.9], "iao_charge": -0.88}, {"atom": "As100", "bonds_angstrom": {"Ga92": 2.474, "As97": 2.496, "In93": 2.644}, "bond_angles_degrees": [97.9, 98.2, 98.3], "iao_charge": -0.11, "iao_charge_in_the_clean_stack": -0.14}, {"atom": "As103", "bonds_angstrom": {"O248": 1.83, "Ga96": 2.49, "In95": 2.604, "Al114": 2.639}, "bond_angles_degrees": [91.7, 102.5, 103.9, 113.1, 117.1, 122.2], "iao_charge": 0.3, "iao_charge_in_the_clean_stack": -0.18}, {"atom": "Al171", "bonds_angstrom": {"O248": 1.703, "O145": 1.745, "O151": 1.801, "O246": 1.813}, "bond_angles_degrees": [83.1, 104.8, 105.4, 105.5, 128.1, 132.3], "iao_charge": 1.34, "iao_charge_in_the_clean_stack": 1.11}, {"atom": "O191", "bonds_angstrom": {"Al210": 1.689, "Al114": 1.725}, "bond_angles_degrees": [137.2], "iao_charge": -0.96, "iao_charge_in_the_clean_stack": -0.89}], "distances_across_the_defect_angstrom": {"As100–As103": 5.05}, "new_bonds_angstrom": {"As97–As100": 2.5, "As103–Al114": 2.64, "As103–O248": 1.83, "Al119–O228": 2.06, "Al171–O248": 1.7}, "broken_bonds_angstrom": {"As100–As103": 5.05, "As103–Al171": 2.88, "Al171–O191": 3.24}, "largest_move_of_a_host_atom_angstrom": {"within 5 Å": 1.37, "beyond": 0.26}, "included_correction_for_periodic_images_eV": 0.0}, {"charge": "−1", "net_spin_moment_mu_B": 1, "atoms": [{"atom": "O248", "bonds_angstrom": {"Al171": 1.697, "In95": 2.082}, "bond_angles_degrees": [116.5], "iao_charge": -0.94}, {"atom": "As100", "bonds_angstrom": {"Ga92": 2.469, "As97": 2.51, "In93": 2.656}, "bond_angles_degrees": [96.3, 97.9, 97.9], "iao_charge": -0.06, "iao_charge_in_the_clean_stack": -0.14}, {"atom": "As103", "bonds_angstrom": {"Ga96": 2.44, "Al114": 2.592, "In95": 2.619}, "bond_angles_degrees": [108.2, 118.6, 130.6], "iao_charge": -0.21, "iao_charge_in_the_clean_stack": -0.18}, {"atom": "As85", "bonds_angstrom": {"Ga80": 2.458, "Ga94": 2.466, "In77": 2.639}, "bond_angles_degrees": [98.7, 103.2, 110.0], "iao_charge": -0.2, "iao_charge_in_the_clean_stack": -0.17}, {"atom": "In95", "bonds_angstrom": {"O248": 2.082, "As84": 2.609, "As103": 2.619, "As98": 2.73}, "bond_angles_degrees": [87.7, 102.2, 113.3, 114.6, 115.3, 118.8], "iao_charge": 0.52, "iao_charge_in_the_clean_stack": 0.25}, {"atom": "Al171", "bonds_angstrom": {"O248": 1.697, "O145": 1.795, "O246": 1.857, "O151": 1.868}, "bond_angles_degrees": [81.8, 101.0, 101.3, 107.3, 123.3, 127.1], "iao_charge": 1.26, "iao_charge_in_the_clean_stack": 1.11}, {"atom": "O137", "bonds_angstrom": {"Al178": 1.793, "Al192": 1.875, "Al138": 2.034}, "bond_angles_degrees": [89.6, 120.3, 143.3], "iao_charge": -0.88, "iao_charge_in_the_clean_stack": -0.89}, {"atom": "Al157", "bonds_angstrom": {"O132": 1.75, "O168": 1.786, "O125": 1.837, "O154": 1.875}, "bond_angles_degrees": [96.2, 97.3, 97.9, 105.0, 107.5, 148.5], "iao_charge": 1.34, "iao_charge_in_the_clean_stack": 1.31}], "distances_across_the_defect_angstrom": {"As100–As103": 5.37}, "new_bonds_angstrom": {"In95–O248": 2.08, "As97–As100": 2.51, "As103–Al114": 2.59, "Al119–O228": 2.2, "O137–Al138": 2.03, "Al171–O248": 1.7}, "broken_bonds_angstrom": {"As85–In95": 3.41, "As100–As103": 5.37, "As103–Al171": 3.1, "O137–Al157": 2.4, "Al171–O191": 3.47}, "largest_move_of_a_host_atom_angstrom": {"within 5 Å": 1.63, "beyond": 0.39}, "hirshfeld_spins": {"As103": 0.52, "As85": 0.1}, "hyperfine_couplings_MHz": [{"atom": "As103", "isotope": "As-75", "isotropic": 162.2, "principal_values": [-22.1, -18.1, 526.7]}, {"atom": "As85", "isotope": "As-75", "isotropic": 413.2, "principal_values": [381.8, 392.1, 465.7]}, {"atom": "In77", "isotope": "In-115", "isotropic": 409.7, "principal_values": [389.7, 393.2, 446.2]}, {"atom": "As69", "isotope": "As-75", "isotropic": 36.5, "principal_values": [27.0, 28.1, 54.4]}], "localised_orbitals": [{"eV": -0.3, "spin": "down", "filling": 1.0, "share_on_the_near_atoms": 0.43, "largest_shares": {"As103": 0.16, "As85": 0.1, "As102": 0.05, "O248": 0.04}}, {"eV": -0.03, "spin": "up", "filling": 1.0, "share_on_the_near_atoms": 0.58, "largest_shares": {"As103": 0.24, "As85": 0.21, "As69": 0.06, "In77": 0.06}}, {"eV": 1.15, "spin": "down", "filling": 0.0, "share_on_the_near_atoms": 0.57, "largest_shares": {"As103": 0.33, "As85": 0.07}}], "included_correction_for_periodic_images_eV": 0.05}, {"charge": "−2", "net_spin_moment_mu_B": 0, "atoms": [{"atom": "O248", "bonds_angstrom": {"Al180": 1.721, "Al171": 1.843, "In95": 2.271}, "bond_angles_degrees": [90.1, 119.2, 150.5], "iao_charge": -0.94}, {"atom": "As100", "bonds_angstrom": {"Ga92": 2.47, "As97": 2.494, "In93": 2.65}, "bond_angles_degrees": [98.7, 98.8, 99.3], "iao_charge": -0.14, "iao_charge_in_the_clean_stack": -0.14}, {"atom": "As103", "bonds_angstrom": {"Ga96": 2.393, "Al171": 2.514, "Al114": 2.559, "In95": 2.59}, "bond_angles_degrees": [71.5, 88.2, 106.1, 114.9, 126.6, 135.7], "iao_charge": -0.34, "iao_charge_in_the_clean_stack": -0.18}, {"atom": "O137", "bonds_angstrom": {"Al178": 1.777, "Al192": 1.873, "Al138": 2.06}, "bond_angles_degrees": [89.2, 116.7, 146.0], "iao_charge": -0.88, "iao_charge_in_the_clean_stack": -0.89}, {"atom": "Al157", "bonds_angstrom": {"O132": 1.785, "O246": 1.795, "O168": 1.866, "O154": 1.944, "O125": 2.055}, "iao_charge": 1.29, "iao_charge_in_the_clean_stack": 1.31}, {"atom": "Al171", "bonds_angstrom": {"O246": 1.778, "O145": 1.821, "O248": 1.843, "O151": 1.919, "As103": 2.514}, "iao_charge": 1.15, "iao_charge_in_the_clean_stack": 1.11}, {"atom": "O191", "bonds_angstrom": {"Al210": 1.692, "Al114": 1.716}, "bond_angles_degrees": [116.4], "iao_charge": -0.97, "iao_charge_in_the_clean_stack": -0.89}, {"atom": "Al180", "bonds_angstrom": {"O248": 1.721, "O128": 1.766, "O151": 1.776, "O154": 1.834}, "bond_angles_degrees": [89.2, 103.6, 105.7, 112.8, 119.0, 125.4], "iao_charge": 1.35, "iao_charge_in_the_clean_stack": 1.36}], "distances_across_the_defect_angstrom": {"As100–As103": 4.94}, "new_bonds_angstrom": {"In95–O248": 2.27, "As97–As100": 2.49, "As103–Al114": 2.56, "Al118–O183": 2.14, "Al119–O228": 2.2, "O137–Al138": 2.06, "Al157–O246": 1.8, "Al171–O248": 1.84, "Al180–O248": 1.72}, "broken_bonds_angstrom": {"As100–As103": 4.94, "O137–Al157": 2.47, "Al171–O191": 3.75, "Al180–O246": 2.76}, "largest_move_of_a_host_atom_angstrom": {"within 5 Å": 1.75, "beyond": 0.39}, "localised_orbitals": [{"eV": -0.18, "spin": "both", "filling": 1.0, "share_on_the_near_atoms": 0.4, "largest_shares": {"As103": 0.24, "As102": 0.09, "As85": 0.07}}], "included_correction_for_periodic_images_eV": 0.19, "near_atoms_angstrom": {"Al171": [0.6, -0.6, 2.02], "As103": [1.88, -1.12, -0.09], "O248": [-0.23, -2.14, 1.42], "O145": [0.86, 1.19, 2.18], "As100": [-2.02, 1.91, -0.01], "In95": [-0.06, -2.71, -0.77], "In93": [-0.09, 3.0, -1.46], "As84": [-1.57, -1.38, -2.68], "Ga92": [-3.0, 0.41, -1.71], "O151": [-0.72, -0.77, 3.4], "Ga96": [3.32, 0.09, -1.56], "Al117": [-0.28, 2.45, 2.82], "O246": [1.82, -1.4, 3.03], "Al180": [-0.71, -2.5, 3.03], "Al114": [3.06, -2.26, 1.88], "O201": [-1.33, 3.73, 2.38], "H105": [-4.48, -0.78, 0.96], "O128": [-2.25, -3.34, 2.82], "O191": [4.31, -1.14, 2.22], "As85": [1.56, -4.09, -2.77], "As97": [-3.68, 3.76, -0.13], "O154": [0.35, -3.28, 4.31], "Al157": [2.11, -2.46, 4.46], "Al210": [4.2, -0.31, 3.7], "O132": [2.95, -3.57, 3.34], "As102": [4.25, -4.1, 0.24], "O168": [3.48, -1.33, 5.03], "O137": [1.17, -1.51, 6.54], "Al178": [-0.53, -1.2, 6.95], "Al192": [2.94, -0.89, 6.65], "O125": [2.51, -3.53, 6.16], "Al138": [0.87, -3.51, 6.95]}}], "higher_forms_with_the_passivant": {"charge +2": {"r²SCAN": [{"eV_higher": 0.05, "net_spin_moment_mu_B": 0, "new_bonds_angstrom": {"As97–As100": 2.5, "As103–O248": 1.75, "Al171–O248": 1.75}, "broken_bonds_angstrom": {"As100–As103": 4.97, "As103–Al171": 2.96, "Al184–O214": 2.65}}]}, "charge +1": {"HSE06": [{"eV_higher": 0.13, "net_spin_moment_mu_B": 1, "new_bonds_angstrom": {"As97–As100": 2.49, "As103–O248": 1.78, "Al119–O228": 2.19, "Al171–O248": 1.72}, "broken_bonds_angstrom": {"As100–As103": 4.85, "As103–Al171": 2.92, "Al171–O191": 2.94, "Al184–O214": 2.62}}], "r²SCAN": [{"eV_higher": 0.13, "net_spin_moment_mu_B": 1, "new_bonds_angstrom": {"As97–As100": 2.5, "As103–O248": 1.79, "Al119–O228": 2.18, "Al171–O248": 1.72}, "broken_bonds_angstrom": {"As100–As103": 4.86, "As103–Al171": 2.92, "Al171–O191": 2.95, "Al184–O214": 2.62}}, {"eV_higher": 0.26, "net_spin_moment_mu_B": 1, "new_bonds_angstrom": {"As85–As103": 2.43, "In95–O248": 2.06, "As97–As100": 2.52, "Al119–O228": 2.22, "Al171–O248": 1.69}, "broken_bonds_angstrom": {"As85–In95": 3.89, "As100–As103": 5.68, "As103–Al171": 3.79, "Al171–O191": 3.35, "Al184–O214": 2.54}}, {"eV_higher": 1.29, "net_spin_moment_mu_B": 1, "new_bonds_angstrom": {"In93–O248": 2.19, "As97–As100": 2.44, "As103–O248": 1.76}, "broken_bonds_angstrom": {"As100–As103": 4.32, "Al184–O214": 2.64}}]}, "charge 0": {"r²SCAN": [{"eV_higher": 0.18, "net_spin_moment_mu_B": 0, "new_bonds_angstrom": {"As85–As103": 2.47, "In95–O248": 2.07, "As97–As100": 2.52, "Al119–O228": 2.21, "Al171–O248": 1.69}, "broken_bonds_angstrom": {"As85–In95": 3.72, "As100–As103": 5.75, "As103–Al171": 3.64, "Al171–O191": 3.38}}, {"eV_higher": 1.17, "net_spin_moment_mu_B": 0, "new_bonds_angstrom": {"In93–O248": 2.22, "As97–As100": 2.47, "As103–O248": 1.75}, "broken_bonds_angstrom": {"As100–As103": 4.28}}]}}, "run_times": ["r²SCAN relaxation in our DFT code, 10 runs (247 atoms): 98 to 838 s each on 16 vCPUs (AMD EPYC).", "search of the defect's forms with the learned potential PET-MAD, 4 runs (247 to 248 atoms): 222 to 533 s each on 16 vCPUs (AMD EPYC).", "r²SCAN single point with a search for lower states in our DFT code, 3 runs (247 atoms): 100 to 141 s each on 32 vCPUs (AMD EPYC).", "r²SCAN rough single points on the proposed forms in our DFT code, 5 runs (247 to 248 atoms): 123 to 259 s each on 16 vCPUs (AMD EPYC, AMD EPYC 9755, Intel Xeon, Intel Xeon 6975P-C).", "relaxations with a learned potential, and not DFT, 14 runs (247 to 248 atoms): 4 to 13 s each on one shared H100.", "HSE06 relaxation in our DFT code, 4 runs (247 atoms): 217 to 1,009 s each on 32 vCPUs (AMD EPYC).", "HSE06 single point with a search for lower states in our DFT code, 3 runs (247 atoms): 49 to 54 s each on one H200.", "HSE06 single point with a search for lower states in our DFT code, 6 runs (247 to 248 atoms): 52 to 76 s each on one H100.", "HISS single point with a search for lower states in our DFT code, 4 runs (247 atoms): 69 to 81 s each on one H200.", "TASK single point with a search for lower states in our DFT code, 4 runs (247 atoms): 102 to 189 s each on 32 vCPUs (AMD EPYC, Intel Xeon).", "r²SCAN relaxation in our DFT code, 30 runs (247 to 248 atoms): 16 to 48 s each on one H100.", "r²SCAN single point with a search for lower states in our DFT code, 5 runs (248 atoms): 17 to 29 s each on one H100.", "HSE06 relaxation in our DFT code, 8 runs (248 atoms): 22 to 51 s each on one H100.", "HISS single point with a search for lower states in our DFT code, 5 runs (248 atoms): 69 to 95 s each on one H100.", "TASK single point with a search for lower states in our DFT code, 5 runs (248 atoms): 16 to 21 s each on one H100."]}